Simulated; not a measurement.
{"formula": "Rb4PbMg3F12", "space_group": "Im-3m", "property": "effective masses", "method": {"name": "r²SCAN without spin–orbit coupling or phonons, as the bare bands' conductivity masses, averaged over each edge's carriers at 300 K", "program": "The DFT code and BoltzTraP2 26.3.1"}, "notes": ["The distance to the next band is the least at one k-point, among the states within 0.1 eV of the edge.", "Spin–orbit coupling on its heavy atoms can change the masses markedly.", "The calculated cell is nearly 4 copies of a smaller one. That folds the bands, so the next band can be the same one, brought from another wavevector.", "The remaining notes are on the crystal's structure and ground state.", "Without spin–orbit coupling, the gap in r²SCAN of a halide of Tl or Pb is typically about 10% too narrow.", "With spin–orbit coupling a gap in r²SCAN is usually too narrow, so it needn't be nearer the real one than the gap without."], "caution": "Some of these results are doubtful; see the notes after them.", "structure": {"cell": {"a": 8.498}, "sites": [["Rb", "8c", 0.25, 0.25, 0.25], ["Pb", "2a", 0, 0, 0], ["Mg", "6b", 0, 0.5, 0.5], ["F", "12d", 0.25, 0, 0.5], ["F", "12e", 0.2768, 0, 0]], "relaxed_in": "r²SCAN", "starting_structure": "a calculated one from the Alexandria database"}, "values": {"electron_mass_mₑ": 1.9, "electron_density_of_states_mass_mₑ": 6.2, "effective_density_of_conduction_states_at_300_K_per_cm3": 3.9e+20, "distance_to_the_next_conduction_band_eV": 0.0, "hole_mass_mₑ": 14, "hole_density_of_states_mass_mₑ": 22, "effective_density_of_valence_states_at_300_K_per_cm3": 2.7e+21, "distance_to_the_next_valence_band_eV": 1.23}, "ground_state": {"method": "r²SCAN", "program": "dft", "energy_above_hull_meV_per_atom": 39, "magnetic_order": "none"}, "notes_on_the_results": {"on_the_method": {"known_error": "We have no test on bands as narrow as its holes', whose masses depend strongly on the functional, and whose real carriers often hop as small polarons."}}, "run_times": {"this_property": ["r²SCAN single point with band energies, 3 runs (20 atoms, 3×3×3 k-mesh): from 6 s (bands at 1 k-point) to 14 s (bands at 20 k-points) on 4 vCPUs (Intel Xeon), summing to 32 s.", "r²SCAN single point with band energies, 4 runs (20 atoms, 3×3×3 k-mesh): from 12 s (bands at 88 k-points) to 37 s (bands at 320 k-points) on 16 vCPUs (Intel Xeon), summing to 87 s.", "BoltzTraP2, band interpolation and Boltzmann transport (20 atoms, 4 bands, 310 irreducible k-points): 7 s on 4 vCPUs (Intel Xeon).", "Together these used 26 vCPU-minutes."]}}